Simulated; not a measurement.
{"formula": "CaV4S8", "space_group": "Cm", "property": "relaxed structure and formation energy", "method": {"name": "r²SCAN", "program": "dft", "known_error": "On compounds other than oxides and halides in our tests, it missed measured formation enthalpies by 0.06 eV per atom and volumes by 1.6% on average. Its competing phases and elements may have used any of our builds. Put on one zero, their energies agreed within 0.13 meV per atom in nine of ten, but about one magnetic run in fifty ended in another state."}, "notes": ["A learned potential took the relaxation's first steps, and DFT finished it. No distortion of lower symmetry was looked for, except any that an order of spins or orbitals brings, so the crystal may be unstable against one.", "The hull is built from a list of measured and predicted phases of these elements, in the same method. Most of those were relaxed by a learned potential and then loosely by DFT, which in a few left the potential's cell as it was.", "In our tests the cohesive energies of 22 transition metals missed by 0.4 eV per atom on average, and a compound carries its elements' errors in proportion.", "A label such as V1 counts that element's sites, in the structure's order.", "The formation energy is relative to fcc Ca, bcc V and orthorhombic S₈.", "r²SCAN can choose the wrong magnetic order, or give one to a crystal that really has none."], "caution": "Some of these results are doubtful; see the notes after them.", "structure": {"cell": {"a": 11.685, "b": 6.883, "c": 7.68, "beta": 119.91}, "sites": [["Ca", "2a", 0, 0, 0], ["V", "2a", 0.0012, 0, 0.5185], ["V", "2a", 0.4945, 0, 0.499], ["V", "4b", 0.2207, 0.274, 0.4898], ["S", "2a", 0.2186, 0, 0.7045], ["S", "2a", 0.2533, 0, 0.3138], ["S", "2a", 0.7206, 0, 0.7233], ["S", "2a", 0.7407, 0, 0.2847], ["S", "4b", 0.462, 0.2485, 0.6945], ["S", "4b", 0.4889, 0.252, 0.2846]], "relaxed_in": "r²SCAN", "before_relaxation": {"source": "a calculated one from the Alexandria database", "space_group": "R-3m", "cell": {"a": 6.534, "c": 20.842}, "sites": [["Ca", "3a", 0, 0, 0], ["V", "3b", 0, 0, 0.5], ["V", "9d", 0.5, 0, 0.5], ["S", "6c", 0, 0, 0.2353], ["S", "18h", 0.1647, 0.8353, 0.5695]]}}, "values": {"formation_energy_eV_per_atom": -1.314, "energy_above_hull_meV_per_atom": 28, "cohesive_energy_eV_per_atom": 4.73, "band_gap_eV": 0.07, "gap_is_direct": false, "least_direct_gap_eV": 0.14, "density_g_per_cm3": 3.1, "volume_Å3_per_atom": 20.59, "magnetic_order": "ferromagnetic", "kind_of_order_is_decided_in_this_method": false, "net_moment_μB_per_formula_unit": 6.0, "dimensions_of_bonding": 3, "is_polar": true, "nearest_neighbours_Å": {"V–S": 2.21, "Ca–S": 2.73}, "neighbours": {"Ca": "6 S at 2.73 to 2.87 Å [CaS₆ octahedron, angles 74 to 113°]", "V1": "6 S at 2.21 to 2.65 Å [VS₆ octahedron, uneven bonds, angles 83 to 97°]", "V2 and V3": "6 S at 2.31 to 2.51 Å and 2 V at 3.10 to 3.11 Å [VS₆ octahedron, angles 81 to 98°]", "S1": "3 V (1 at 2.21 and 2 at 2.51 Å)", "S2": "3 V (1 at 2.44 and 2 at 2.46 Å) and 1 Ca at 2.73 Å", "S3": "3 V (1 at 2.33 and 2 at 2.37 Å) and 1 Ca at 2.87 Å", "S4": "3 V (2 at 2.31 and 1 at 2.65 Å, the nearest two 85° apart)", "S5": "3 V (1 at 2.38, 1 at 2.43 and 1 at 2.46 Å) and 1 Ca at 2.77 Å", "S6": "3 V (2 at 2.37 and 1 at 2.43 Å) and 1 Ca at 2.83 Å"}, "shortest_distances_of_other_pairs_Å": {"Ca–V": 3.7}, "lowest_mixture_of_other_formulas": [{"formula": "V5S8", "space_group": "C2/m", "share_of_atoms": 0.75, "formation_energy_eV_per_atom": -1.2, "structure_is_from": "the Materials Project"}, {"formula": "CaS", "space_group": "Fm-3m", "share_of_atoms": 0.154, "formation_energy_eV_per_atom": -2.461, "structure_is_from": "the Materials Project"}, {"formula": "VS4", "space_group": "C2/c", "share_of_atoms": 0.096, "formation_energy_eV_per_atom": -0.657, "structure_is_from": "the Materials Project"}], "energy_above_that_mixture_meV_per_atom": 28}, "notes_on_the_results": {"notes": ["The crystal's relaxation began in space group R-3m with 13 atoms in the primitive cell, and didn't keep that symmetry.", "Through its 6 S, Ca shares edges with 6 V, and corners with 6 V. Through their 6 S, V1 and V3 each share edges with 2 Ca and 6 V. Through its 6 S, V2 shares edges with 6 V, and corners with 6 Ca.", "Another structure of this formula, one from the Materials Project in space group R-3m, lies 22 meV per atom above the crystal.", "The magnetic order is undecided, since an order that lay near or below parallel spins in rougher runs has no final run on this structure.", "The gap depends on the magnetic order: on the k-points of the final runs in r²SCAN, an order with opposed spins at +12.5 meV per V has a gap of about 0.4 eV, where the given order has none.", "The band gap is indirect, from a point near k = (0, 0.44, 0.5) to Γ. Both edges of the gap belong to the majority spin. The least direct gap within one spin lies at a point near k = (0, 0.4, 0.5). Here k is in the reciprocal axes of the conventional cell.", "Calculated moments can open a gap as narrow as this crystal's in one that is really a metal, as r²SCAN's do in TaSe₂, though a real gap may also be wider."]}, "run_times": {"relaxation_and_ground_state": ["The learned potential PET-OMat, first guess at the structure, which DFT may not use (13 atoms): 9 s on 4 vCPUs (AMD EPYC).", "r²SCAN single point, 3 runs (13 atoms): from 8 s (128 k-points, light settings) to 14 s (128 k-points, spin-polarised, light settings) on 4 vCPUs (AMD EPYC), summing to 33 s.", "r²SCAN single point, 19 runs (spin-polarised): from 8 s (13 atoms, 256 k-points, light settings) to 1.8 min (26 atoms, 256 k-points) on 16 vCPUs (AMD EPYC), summing to 8.7 min.", "r²SCAN relaxation, 5 runs (spin-polarised): from 15 s (13 atoms, 196 k-points, 6 steps) to 2.1 min (26 atoms, 72 k-points, 15 steps) on 16 vCPUs (AMD EPYC), summing to 4.3 min.", "r²SCAN single point (13 atoms, 128 k-points, spin-polarised, light settings): 26 s on 4 vCPUs (AMD EPYC).", "r²SCAN single point (26 atoms, 64 k-points, spin-polarised, light settings): 22 s on 16 vCPUs (AMD EPYC).", "r²SCAN single point with band energies, 2 runs (13 atoms, 336 k-points, spin-polarised): 33 s (bands at 14 k-points) and 71 s (bands at 243 k-points) on 16 vCPUs (AMD EPYC).", "Together these used 4.1 vCPU-hours."]}}